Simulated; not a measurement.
{"property": "core-level binding energies and their shifts (XPS)", "surface": "α-cristobalite SiO₂(101) with 4.9 single silanols per nm²", "species": "GaMe (methylgallium), after a reaction on the surface. It is split into GaHO (with OH from the slab, with no bond to the surface) and CH3 (bonded to the surface's Si). Within the adsorbate 1 Ga–C bond opened. Within the slab 1 Si–O bond opened.", "structure_from": "r²SCAN+rVV10 in our DFT code relaxed it, after a search with a learned potential. That search was for the whole adsorbate and met this product on the way, so other products may lie lower, and the barrier to it wasn't calculated. In that functional it lies at -1.11 eV from the clean slab and the free adsorbate.", "series": ["Core levels of the products of the adsorption of GaMe on the metals, nitrides and oxides that meet in selective deposition, changing the surface"], "slab": "The slab was cut from the bulk crystal, with two sheets of tetrahedra. Its lowest layers are held at the bulk's places, and their cut bonds are capped with H. Its top was annealed with the learned potential PET-MAD-S 1.6, and r²SCAN+rVV10 then chose among several forms. Here its cell has 64 O, 32 Si, 19 H, Ga and C in all, on 1.63 nm², which makes 0.61 of the added species per nm².", "definition": "A binding energy is the energy that takes one electron out of that atom's core shell, with the other electrons relaxed and the nuclei held, as in the main line of an X-ray photoelectron spectrum (XPS). It counts from the clean face's vacuum level, with the substrate's own lines held where they are on the clean face, as spectra are aligned in practice. A measured spectrum counts from the sample's Fermi level, and so lies several eV lower, so it's the distances between the lines here, the substrate's included, that compare with one. A shift is this line less the other, so that a positive one is a higher binding energy. Its initial-state part is the change in the depth of the shell's Kohn–Sham level without a hole, and its final-state part is the rest, which is negative where the hole is better screened. Satellites, multiplets and vibrations are left out.", "method": "Plane-wave PAW DFT in VASP 6.6.1, in r²SCAN, HSE06 and PBEsol, all on that one structure, with a cutoff of 450 eV, real-space projectors, Gaussian smearing of 0.05 eV, the Γ point, and the Coulomb kernel cut off across the vacuum. The PAW files are O, Si_GW, H, Ga_d and C. Each energy is the difference of two self-consistent total energies, with and without the hole (ΔSCF). The hole is spherical and has no spin, and the rest of the core is frozen. The runs have no spin. The electron leaves the slab. Our own classical correction turns the thin slab, with a hole in every cell, into a thick solid with one hole. It treats the hole as a charge in a layered dielectric (after Komsa and Pasquarello, Phys. Rev. Lett. 110, 095505, 2013), whose permittivity is the slab's own answer to a field in r²SCAN. With a hole the bands' fillings are held, with few or no empty bands, so VASP's warnings of too few bands and of their order are expected. The energy is minimised until a step gains under 3 meV, or for at most 16 steps (twice, if those still gain over 30), in PBEsol from the ground state's orbitals, and then in each other functional from the last one's. That aims at the state which grows out of the ground state, though where the hole pulls an empty level down, electrons can drift into it. Charges are Bader's, from critic2, and count the hole's own. They're only a rough guide to a shift, since a hole makes its atom's basin swell, and the border between two atoms of one element moves easily. So a species' gain of Bader electrons overstates what the hole draws from the slab, most of all where its atom is bonded to the surface. A bond here is a distance within about 0.4 Å of the sum of two covalent radii.", "scale": "The calculation gives only differences, so each functional is made to match one measured line of each element, which no shift depends on: Ga 2p3/2 at 1116.4 eV from the Fermi level in gallium (as given by the X-Ray Data Booklet), with HSE06 made to match r²SCAN on GaMe3 gas instead; C 1s at 290.84 eV in CH4 gas (as given by Wang and Chong, 2025); Si 2p3/2 at 107.1 eV in SiH4 gas (our estimate from the 107.3 eV that Ozaki et al., 2016 give for Si 2p, which we take for the doublet's centre); O 1s at 539.9 eV in H2O gas (as given by Ozaki et al., 2016). ", "known_errors": "Our lab check was on OH, water and small molecules on oxides, half of them on TiO₂. r²SCAN missed 14 measured shifts between two lines of one element in one sample by 0.30 eV on average, or 11% of their mean size (HSE06 by 0.31 eV and PBEsol by 0.29 eV), and by 1.1 at most, and had the right sign in 14 of the 14 of 0.2 eV or more. It missed 4 distances between lines of unlike elements by 0.34 eV on average, or 0.16% (HSE06 by 0.26 eV and PBEsol by 0.53 eV), and by 0.5 at most. That met our own marks. It had no case like this one, with such a species on this sort of substrate, so these values' errors may be larger. The scale of Ga is set in a metallic crystal, and carries over to other materials less well. On such scales r²SCAN's binding energies of gases were off from measurements by -0.1 to +0.1 eV for Sn, -1.2 to -0.3 eV for Ti, -1.1 to -0.3 eV for Cr, +0.3 to +0.4 eV for Fe and +0.2 to +0.9 eV for Co (at most 0.3%), and no other element was tested. A distance between such a line and another element's has that error too, and shifts between like compounds should be surer. On the molecules by which we chose the PAW files, r²SCAN's shifts differed on average from those of all-electron PySCF, whose whole core relaxes, by 0.04 eV for Ga (2%; 4 molecules; 0.29 eV in the final-state part alone), 0.05 eV for C (1%; 10 molecules; 0.03 eV in the final-state part alone), 0.18 eV for Si (7%; 6 molecules; 0.11 eV in the final-state part alone) and 0.03 eV for O (2%; 8 molecules; 0.05 eV in the final-state part alone). In tests on a few insulators and semiconductors, a line moved by 0.03 eV on average and 0.16 at most with the holes twice as far apart, at the same coverage (21 holes, in PBEsol); by 0.03 eV on average and 0.10 at most with a thicker slab (9 holes, in PBEsol); by 0.01 eV on average and 0.08 at most with a finer k-mesh (15 holes, in PBEsol); by 0.03 eV on average and 0.13 at most with a cutoff of 600 eV and exact projectors (9 holes, in r²SCAN). Between our thin slabs of one compound, the distance of the substrate's own lines from each other varies by up to about 0.4 eV (0.7 in SrTiO₃). No shift of a surface species from a free molecule was checked against measurements, and such a one also has the error of the face's vacuum level. The lines are for this coverage, and include the field of the species in the other cells. In three PBEsol tests outside metals, a quarter of the coverage moved a line by 0.14 to 0.37 eV, or 14 to 27% of the species' change to the vacuum level. A line also depends on its structure: bonds 0.02 Å shorter moved one molecule's Hf 4f by 0.22 eV.", "substrate": {"about": "Its own lines are of a hole on one atom near the clean slab's middle, which is only 4 Å under its outermost atoms, moved by their initial-state shifts to the mean of that element's atoms there.", "binding_energy_eV": {"Si 2p3/2": {"r²SCAN": 108.64, "HSE06": 108.69, "PBEsol": 108.4}, "O 1s": {"r²SCAN": 537.97, "HSE06": 537.95, "PBEsol": 537.94}}, "electronic_permittivity_in_the_slab's_middle_in_r²SCAN": 2.2, "change_of_the_vacuum_level_from_the_clean_face's_in_r²SCAN_eV": -0.12}, "lines": [{"line": "Ga 2p3/2", "atom": "Ga1", "which_is": "Ga, bonded to O of the surface", "atoms_like_it_with_itself": 1, "bond_lengths_ang": {"surface O": [1.87]}, "height_over_the_clean_face's_outermost_heavy_atom_ang": 2.2, "binding_energy_eV": {"r²SCAN": 1123.98, "HSE06": 1124.06, "PBEsol": 1123.86}, "shifts": [{"from": "free GaMe's Ga bonded to C", "eV": {"r²SCAN": -0.36, "HSE06": -0.26, "PBEsol": -0.43}, "initial-state_part_in_r²SCAN_eV": 0.21, "final-state_part_in_r²SCAN_eV": -0.57}], "in_r²SCAN": {"bader_charge_without_and_with_the_hole_e": [0.72, 1.42], "species'_gain_of_bader_electrons_with_the_hole": 0.31, "correction_for_the_hole's_images_already_included_eV": 2.25}}, {"line": "C 1s", "atom": "C2", "which_is": "C in CH3, bonded to 3 H, and to Si of the surface", "atoms_like_it_with_itself": 1, "bond_lengths_ang": {"H": [1.09, 1.09, 1.09], "surface Si": [1.84]}, "height_over_the_clean_face's_outermost_heavy_atom_ang": 0.0, "binding_energy_eV": {"r²SCAN": 289.76, "HSE06": 289.81, "PBEsol": 289.76}, "shifts": [{"from": "free GaMe's C bonded to 3 H and Ga", "eV": {"r²SCAN": 0.48, "HSE06": 0.53, "PBEsol": 0.37}, "initial-state_part_in_r²SCAN_eV": 0.98, "final-state_part_in_r²SCAN_eV": -0.5}], "in_r²SCAN": {"bader_charge_without_and_with_the_hole_e": [-0.8, -1.46], "species'_gain_of_bader_electrons_with_the_hole": 0.21, "correction_for_the_hole's_images_already_included_eV": 2.06}}, {"line": "Si 2p3/2", "atom": "Si3", "which_is": "surface Si bonded to 3 O, and to C of the species", "atoms_like_it_with_itself": 1, "bond_lengths_ang": {"O": [1.62, 1.63, 1.63], "species C": [1.84]}, "height_over_the_clean_face's_outermost_heavy_atom_ang": -1.7, "binding_energy_eV": {"r²SCAN": 107.89, "HSE06": 107.93, "PBEsol": 107.7}, "shifts": [{"from": "the substrate's own line", "eV": {"r²SCAN": -0.76, "HSE06": -0.76, "PBEsol": -0.7}, "initial-state_part_in_r²SCAN_eV": -0.62, "final-state_part_in_r²SCAN_eV": -0.14}], "in_r²SCAN": {"bader_charge_without_and_with_the_hole_e": [3.13, 3.01], "correction_for_the_hole's_images_already_included_eV": 1.95}}, {"line": "O 1s", "atom": "O4", "which_is": "surface O bonded to H, and to Ga of the species", "atoms_like_it_with_itself": 1, "bond_lengths_ang": {"H": [0.96], "species Ga": [1.87]}, "hydrogen_bonds": ["accepted from O, 1.64 Å from the H"], "height_over_the_clean_face's_outermost_heavy_atom_ang": 1.2, "binding_energy_eV": {"r²SCAN": 536.96, "HSE06": 536.87, "PBEsol": 537.0}, "shifts": [{"from": "the substrate's own line", "eV": {"r²SCAN": -1.01, "HSE06": -1.08, "PBEsol": -0.94}, "initial-state_part_in_r²SCAN_eV": -0.85, "final-state_part_in_r²SCAN_eV": -0.16}], "in_r²SCAN": {"bader_charge_without_and_with_the_hole_e": [-1.29, -0.8], "correction_for_the_hole's_images_already_included_eV": 2.2}}], "agreement_of_the_functionals": {"shifts_whose_sign_they_agree_on": 4, "shifts_whose_sign_they_disagree_on": 0, "their_mean_span": "0.13 eV, or 20% of the shifts' mean size"}, "clean_face's_top_atoms'_binding_energies_in_r²SCAN_eV": ["O bonded to H and Si, 0.3 Å deep: 538.52", "Si bonded to 4 O, 1.4 Å deep: 108.74", "O bonded to 2 Si, 1.3 Å deep: 538.13", "Si bonded to 4 O, 1.8 Å deep: 108.64", "O bonded to 2 Si, 1.9 Å deep: 538.04", "Si bonded to 4 O, 2.3 Å deep: 108.73", "O bonded to 2 Si, 2.9 Å deep: 537.98", "Si bonded to 4 O, 2.9 Å deep: 108.63"], "structure": {"about": "In Å, with z along the outward normal. The atoms with lines are numbered, and the rest of the species and the slab's nearest atoms follow.", "cell_ang": [[12.857, 0.0, 0.0], [-2.052, 12.692, 0.0], [0.0, 0.0, 21.0]], "atoms": ["Ga1 0.00 0.00 0.00", "C2 -2.64 -1.42 -2.22", "Si3 -2.69 -2.04 -3.95", "O4 -0.56 1.47 -1.01", "H -3.16 -0.47 -2.12", "H -3.08 -2.14 -1.53", "H -1.60 -1.26 -1.92", "H 0.04 1.88 -1.64", "O -1.80 -3.40 -4.08", "O -2.10 -0.93 -4.99", "O -4.19 -2.48 -4.40", "H -2.03 1.88 -1.60", "O 1.02 -1.05 -2.15", "O -2.84 2.18 -2.12", "H 1.14 -2.00 -2.09", "H -5.14 1.79 -2.18", "Si -5.65 -1.82 -4.52", "Si -1.91 -4.96 -4.48", "O -5.49 -0.27 -4.11", "Si -1.30 0.47 -5.05", "O -0.09 0.50 -3.97", "Si 1.23 -0.36 -3.62", "O -2.28 1.71 -4.71", "Si -2.53 2.84 -3.56", "O -1.25 3.83 -3.51"]}, "run_times": ["the ground state of a slab in VASP, in PBEsol and then r²SCAN and then HSE06, with its answer to a field (117 atoms): 1,109 s on 16 vCPUs (AMD EPYC).", "a core hole of a slab in VASP, in PBEsol and then r²SCAN and then HSE06, 4 runs (117 atoms): 624 to 969 s each on 16 vCPUs (AMD EPYC, Intel Xeon)."]}